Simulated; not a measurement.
{"formula": "SrSbO2Cl", "space_group": "Cmcm", "property": "effective masses", "method": {"name": "r²SCAN without spin–orbit coupling or phonons, as the bare bands' conductivity masses, averaged over each edge's carriers at 300 K", "program": "The DFT code and BoltzTraP2 26.3.1", "known_error": "In our tests against HSE06 with spin–orbit coupling, r²SCAN's mean masses were 8% off for the electrons of 12 semiconductors and 13% off for the holes of nine, which were mostly too light."}, "notes": ["A carrier's mass is the harmonic mean over directions.", "The distance to the next band is the least at one k-point, among the states within 0.1 eV of the edge.", "Values are capped at 50 mₑ. A heavier mass is only rough, and the interpolation's noise can make it far too light.", "Coordinates of k are in the reciprocal axes of the conventional cell.", "The remaining notes are on the crystal's structure and ground state.", "The gap in r²SCAN is typically 20 to 30% too narrow, by our tests."], "values": {"electron_mass_mₑ": 0.83, "electron_masses_by_direction_mₑ": {"along c": 0.55, "along a": 0.95, "along b": 1.4}, "electron_density_of_states_mass_mₑ": 1.3, "effective_density_of_conduction_states_at_300_K_per_cm3": 3.9e+19, "conduction_bottom_at": "near k = (0.33, 0, 0)", "distance_to_the_next_conduction_band_eV": 0.81, "hole_mass_mₑ": 2.6, "hole_masses_by_direction_mₑ": {"along a": 1.1, "along c": 3.8, "along b": "over 50"}, "hole_density_of_states_mass_mₑ": 6.1, "effective_density_of_valence_states_at_300_K_per_cm3": 3.7e+20, "valence_top_at": "zone-boundary point k = (0.5, 0.5, 0)", "distance_to_the_next_valence_band_eV": 1.09}, "structure": {"cell": {"a": 5.672, "b": 12.153, "c": 5.459}, "sites": [["Sr", "4c", 0, 0.1216, 0.25], ["Sb", "4c", 0, 0.4248, 0.25], ["O", "8e", 0.2753, 0, 0], ["Cl", "4c", 0, 0.7563, 0.25]], "relaxed_in": "r²SCAN", "starting_structure": "a calculated one, made by putting other elements into a structure from the Materials Project or the Crystallography Open Database and relaxing it with the learned potential PET-OMat"}, "ground_state": {"method": "r²SCAN", "program": "dft", "energy_above_hull_meV_per_atom": 0, "magnetic_order": "none"}, "notes_on_the_results": {"notes": ["Holes, whose edge lies at the zone-boundary point k = (0.5, 0.5, 0): 1.14 mₑ along a, 3.83 along c and 150 along b, with a harmonic mean of 2.61. Their density-of-states mass, with all bands and valleys, is 6.07 mₑ. At the edge's own wavevector, the next band lies 1.30 eV lower. Among the states within 0.1 eV of the edge, that vertical distance falls to about 1.09 eV."]}, "run_times": {"this_property": ["r²SCAN single point with band energies (10 atoms, 48 k-points, bands at 60 k-points): 13 s on 4 vCPUs (Intel Xeon).", "r²SCAN single point with band energies, 4 runs (10 atoms, 48 k-points): from 10 s to 16 s (both of those: bands at 320 k-points) on 16 vCPUs, summing to 53 s.", "BoltzTraP2, band interpolation and Boltzmann transport (10 atoms, 3 bands, 499 irreducible k-points): 5 s on 4 vCPUs (Intel Xeon).", "Together these used 15 vCPU-minutes."]}}